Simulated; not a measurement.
{"formula": "AgIn2AsS2", "space_group": "I-4m2", "property": "point defect", "of": {"defect": "N on S's site"}, "method": {"name": "DD-RSH-CAM supercell at one k-point, with the atoms held where r²SCAN+rVV10 left them after a search in PBEsol, and corrected for its size", "program": "VASP 6.6.1, with our DFT code for the band gap and the permittivities, our DFT code for the step to the valence-band top, and pydefect 0.10.1 for the correction", "known_error": "Four deep acceptors' levels were 0.4 to 1.2 eV deeper than measured. Any check of this hybrid's levels against measurement, here or in the notes, used r²SCAN's step from the supercell's highest filled level to the valence-band top. None was repeated with the hybrid's own step, which is used here. That step is calculated in our DFT code, and is taken to be the same in VASP."}, "notes": ["Those differ slightly, which adds to the error of any difference between the runs, and can by itself fail a check.", "Only the nearest neighbours are listed, so longer bonds may be left out.", "The remaining notes are on the crystal's structure and ground state.", "r²SCAN+rVV10 puts Cu's and Ag's filled d levels too high, so such a compound's gap is typically 0.6 to 1.1 eV too narrow, and can close."], "caution": "Some of these results are doubtful; see the notes after them.", "values": {"host_band_gap_eV": 0.99, "stable_charges": [0, -1], "further_charges_may_be_stable": true, "transition_levels": [{"charges": "0/-1", "above_valence_band_eV": 0.61, "below_conduction_band_eV": 0.38}]}, "structure": {"cell": {"a": 4.153, "c": 17.762}, "sites": [["Ag", "2a", 0, 0, 0], ["In", "4e", 0, 0, 0.3378], ["As", "2c", 0, 0.5, 0.25], ["S", "4f", 0, 0.5, 0.5826]], "relaxed_in": "r²SCAN+rVV10", "starting_structure": "a calculated one, made by putting other elements into a structure from the Materials Project or the Crystallography Open Database and relaxing it with the learned potential PET-OMat"}, "ground_state": {"method": "r²SCAN+rVV10", "program": "our DFT code", "energy_above_hull_meV_per_atom": 54, "magnetic_order": "none"}, "notes_on_the_results": {"notes": ["Charges from +1 to −1 were calculated, in a supercell of 54 atoms whose images lie 12.5 Å apart. There, at one mean-value k-point, away from Γ, VASP relaxed ten defect structures with PBEsol, and then, with r²SCAN+rVV10, the best at each charge that the defect held. A relaxation stops, often at its first step in the second functional, once it is predicted to gain under 4 meV more in the first or 8 meV in the second, and that gain is counted. One that runs out of steps may have up to 50 meV left. The size correction (after Kumagai and Oba) uses a static permittivity of 9.9 to 12.2 by axis, from our DFT code's perturbation theory with r²SCAN. That functional gives this crystal a direct gap of only 0.28 eV, so the permittivity is a rough one, from a coarse k-mesh that avoids the points of high symmetry.", "VASP then ran DD-RSH-CAM on three of the defect's structures and on the perfect cell, with the atoms held. Those are the states that were stable in r²SCAN or might become so, and the hybrid hasn't tested any other charge. The valence-band top is the perfect cell's highest level, moved by DD-RSH-CAM's own step from its k-point to the true top, and the gap of 1.0 eV is DD-RSH-CAM's by our DFT code. The step from the perfect cell's highest filled level to the valence-band top is 0.25 eV, by two DD-RSH-CAM runs in our DFT code on r²SCAN+rVV10's structures: the perfect supercell at its one k-point, and the crystal's own cell on a k-mesh. Having only one k-point shifts that level, usually downwards through the exact exchange, and counting the step from it cancels that error. DD-RSH-CAM's share of exact exchange falls from 100% at short range to 11% at long range, which is the inverse of the crystal's electronic permittivity, and is half way between at 0.4 Å.", "As the Fermi level rises through the gap, the defect's charge goes from 0 to −1. (0/−1) lies 0.61 eV above the valence-band top and 0.38 eV below the conduction-band bottom. No positive state was found to be stable in the gap (but no starting structure put a second hole into the first one's distortion).", "Counting from the valence-band top, the study from r²SCAN+rVV10's energies, in HSE06's gap of 0.8 eV, has (0/−1) at 0.56 eV. That puts (0/−1) 0.23 eV below HSE06's conduction-band bottom. That study's energy at a charge of 0 isn't plain r²SCAN's, whose self-interaction tends to spread a carrier. The trapped hole's energy is taken from its orbital, as calculated in the same structure without that carrier.", "At a charge of −1, it has 2 In at 2.11 Å and 2 Ag at 2.19 to 2.23 Å, where S had 2 In at 2.51 Å and 2 Ag at 2.54 Å. At a charge of 0, with one unpaired electron and 55% of the atoms' spin on one N, it has 2 In at 2.15 Å and 2 Ag at 2.18 to 2.22 Å, where S had 2 In at 2.51 Å and 2 Ag at 2.54 Å, and lies 0.3 Å off the site.", "With self-interaction taken out, the study in r²SCAN traps a hole 0.56 eV from the valence-band top, at a charge of 0. Methods can differ by half an eV or more on such a carrier, even on one structure."]}, "run_times": {"this_property": ["Our DFT code, r²SCAN DFPT permittivity and Born charges with their ground state (6 atoms, 243 k-points, 1,125-point k-mesh for the density and further k-points of its own for the field's response): 31 s on 16 vCPUs (AMD EPYC).", "Our DFT code, RPA@r²SCAN dielectric matrix at one q-point with its ground state (6 atoms, 9 k-points, 639 empty bands, 150 eV screening cutoff): 17 s on 16 vCPUs (AMD EPYC).", "Our DFT code, DD-RSH-CAM single point, 2 runs (6 atoms, 147 k-points): 51 to 62 s each on 16 vCPUs (AMD EPYC).", "Our DFT code, DD-RSH-CAM's screened stand-in single point with band energies (6 atoms, 147 k-points, bands at 3 k-points): 1.8 min on 16 vCPUs (AMD EPYC).", "Our DFT code, r²SCAN single point, 2 runs (6 atoms): 6 s (64 k-points) and 10 s (243 k-points) on 4 vCPUs (Intel Xeon).", "Our DFT code, r²SCAN single point with band energies, 3 runs (6 atoms, 144 k-points): from 9 s (bands at 3 k-points) to 32 s (bands at 87 k-points) on 4 vCPUs, summing to 57 s.", "Our DFT code, HSE06 single point, 2 runs (6 atoms, 147 k-points): 35 to 60 s each on 16 vCPUs (AMD EPYC).", "Our DFT code, HSE06 single point with band energies (6 atoms, 147 k-points, bands at 3 k-points): 84 s on 16 vCPUs (AMD EPYC).", "Our DFT code, r²SCAN single point with band energies (6 atoms, 147 k-points, bands at 4 k-points): 7 s on 4 vCPUs (AMD EPYC).", "Our DFT code, r²SCAN DFPT permittivity and Born charges with their ground state (6 atoms, 64 k-points): 3.4 min on 4 vCPUs (AMD EPYC).", "Our DFT code, r²SCAN DFPT Γ-point phonons with their ground state (6 atoms, 64 k-points): 12 min on 4 vCPUs (AMD EPYC).", "pydefect, finite-size charge corrections, 14 runs: 2 to 3 s each on 4 vCPUs (AMD EPYC), summing to 33 s.", "Our DFT code, DD-RSH-CAM single point of the perfect supercell for the step to the valence-band top (54 atoms, 1 k-point): 33 s on 16 vCPUs (Intel Xeon).", "Our DFT code, DD-RSH-CAM single point with band edges for the step to the valence-band top (6 atoms, 108 k-points): 43 s on 16 vCPUs (Intel Xeon).", "Its runs, timed or not, include those on the perfect crystal, and the semilocal search for the defect's structures."]}}